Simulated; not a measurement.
{"formula": "Hf0.938Cr0.062O2", "space_group": "P2_1/c", "property": "random alloy", "of": {"alloy": "Hf1-xCrxO2", "x": 0.062}, "method": {"name": "r²SCAN on a special quasirandom cell of 48 atoms, at 0 K and without the entropy of mixing; the gap is HSE06's without spin–orbit coupling, from that cell's highest filled level to its lowest empty one", "program": "The DFT code, and icet 4.0 for the arrangement", "known_error": "In our tests on 44 magnetic insulators of 3d metals, HSE06 missed the measured gap, mostly an edge of absorption, by 0.7 eV on average, and was usually too wide."}, "notes": ["The gap is that of one small arrangement, whose outermost levels may lie on a few atoms, so it can differ in a larger cell.", "In our tests two codes' mixing energies differed by up to 1.3 meV per atom, which here would be 0.07 eV in the interaction parameter.", "Without a U, r²SCAN's gap in a compound with moments on an open d shell can be several times too narrow, or missing.", "r²SCAN can choose the wrong magnetic order for an end member, or give one to a crystal that really has none.", "The cell holds a single Cr atom, so it shows an isolated impurity and no clusters.", "The distances are means over each shared site's 7 nearest atoms.", "The formation energy is relative to hcp Hf, antiferromagnetic bcc Cr and O₂ molecules."], "values": {"band_gap_eV": 2.74, "mixing_energy_meV_per_atom": 16.3, "interaction_parameter_eV_per_shared_site": 0.836, "formation_energy_eV_per_atom": -3.673, "net_spin_moment_μB_per_atom": 0.04, "mean_sizes_of_spin_moments_in_atomic_spheres_μB": {"Cr": 1.76}, "density_g_per_cm3": 9.85, "volume_Å3_per_atom": 11.38, "volume_above_vegards_law_percent": 0.2, "mean_nearest_neighbour_distances_Å": {"Hf–O": 2.14, "Cr–O": 2.05}}, "structure": {"cell": {"a": 5.094, "b": 5.159, "c": 5.273, "beta": 99.61}, "sites": [[{"Hf": 0.938, "Cr": 0.062}, "4e", 0.2239, 0.0422, 0.2925], ["O", "4e", 0.0517, 0.7424, 0.5204], ["O", "4e", 0.4312, 0.1674, 0.6547]], "relaxed_in": "r²SCAN", "starting_structure": "one between the relaxed HfO2 and CrO2, both begun in the structure of HfO2, which is a measured one from the Crystallography Open Database"}, "ground_state": {"method": "r²SCAN", "program": "dft", "energy_above_hull_meV_per_atom": 28}, "notes_on_the_results": {"notes": ["Among measured and predicted phases the hull is of HfO2 (P2_1/c) and CrO2 (P4_2/mnm), and lies 12 meV per atom below the end members in this structure, from which the mixing energy is taken.", "The cell's spins were started in the antiferromagnetic order that was found for CrO2. No other start was tried, so a lower state may exist, and a real alloy's spins may be disordered. The mixing energy is taken from each end member's own lowest state, which for HfO2 has no moments.", "One atom has most of the cell's spin, so the net moment is an isolated impurity's, and tells of no order.", "The structure is the supercell's average, in HfO2's symmetry, and the atoms lie up to 0.13 Å from its sites. A learned potential took the relaxation's first steps, and DFT finished it."]}, "run_times": {"this_property": ["r²SCAN single point, 3 runs (12 atoms): from 9 s (48 k-points) to 20 s (280 k-points) on 4 vCPUs (Intel Xeon), summing to 43 s.", "r²SCAN relaxation (12 atoms, 72 k-points, 6 steps): 15 s on 4 vCPUs (Intel Xeon).", "r²SCAN single point with band energies (12 atoms, 72 k-points, bands at 147 k-points): 8 s on 16 vCPUs (Intel Xeon).", "r²SCAN single point with band energies, 3 runs (12 atoms, 72 k-points): from 9 s (bands at 10 k-points) to 12 s (bands at 11 k-points) on 4 vCPUs (Intel Xeon), summing to 32 s.", "r²SCAN+SOC single point with band energies (12 atoms, 48 k-points, bands at 15 k-points): 9 s on 16 vCPUs (Intel Xeon).", "The learned potential PET-OMat, first guess at the structure, which DFT may not use (12 atoms): 10 s on 4 vCPUs (AMD EPYC).", "r²SCAN single point, 15 runs (12 atoms): from 7 s (120 k-points, light settings) to 20 s (150 k-points, spin-polarised, light settings) on 4 vCPUs (AMD EPYC), summing to 3.0 min.", "r²SCAN single point, 16 runs (spin-polarised): from 6 s (24 atoms, 60 k-points, light settings) to 2.2 min (48 atoms, 80 k-points) on 16 vCPUs (AMD EPYC), summing to 4.5 min.", "r²SCAN relaxation, 4 runs (spin-polarised): from 15 s (12 atoms, 150 k-points, 9 steps) to 4.0 min (48 atoms, 36 k-points, 7 steps) on 16 vCPUs (AMD EPYC), summing to 4.9 min.", "r²SCAN single point with band energies, 5 runs (spin-polarised): from 12 s (12 atoms, 360 k-points, bands at 17 k-points) to 5.0 min (48 atoms, 80 k-points, bands at 97 k-points) on 16 vCPUs (AMD EPYC), summing to 9.6 min.", "The learned potential PET-OMat, relaxations of the shaken end members, with the choice of their supercell (48 atoms): 34 s on 4 vCPUs (AMD EPYC).", "icet and the learned potential PET-OMat, search for a special quasirandom structure, and its relaxation to start DFT from (48 atoms): 40 s on 4 vCPUs (AMD EPYC).", "HSE06 single point with band energies (48 atoms, 12 k-points, bands at 1 k-point, spin-polarised): 1.9 min on 32 vCPUs (AMD EPYC).", "Together these used 6.5 vCPU-hours.", "Of these, the runs added for a random alloy's supercell (methods run: r²SCAN, a learned potential, HSE06) used 6.5 vCPU-hours.", "A calculation may also rest on runs that weren't added for it.", "Its runs, timed or not, include those on its pure end members."]}}